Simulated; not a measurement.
{"formula": "K2WO2(P2O7)", "space_group": "C2/c", "property": "relaxed structure and formation energy", "method": {"name": "r²SCAN", "program": "dft", "known_error": "On oxides and halides in our tests, it missed measured formation enthalpies by 0.07 eV per atom and volumes by 1% on average. Its competing phases and elements may have used any of our builds. Put on one zero, their energies agreed within 0.13 meV per atom in nine of ten, but about one magnetic run in fifty ended in another state."}, "notes": ["A learned potential took the relaxation's first steps, and DFT finished it. No distortion of lower symmetry was looked for, except any that an order of spins or orbitals brings, so the crystal may be unstable against one.", "The values with spin–orbit coupling rest on a further run, with no atom moved. All the others leave it out.", "The hull is built from a list of measured and predicted phases of these elements, in the same method. Most of those were relaxed by a learned potential and then loosely by DFT, which in a few left the potential's cell as it was.", "In our tests the cohesive energies of 22 transition metals missed by 0.4 eV per atom on average, and a compound carries its elements' errors in proportion.", "A label such as K1 counts that element's sites, in the structure's order.", "The formation energy is relative to bcc K, bcc W, black P (measured enthalpies usually start from red P or else from white P, which lies higher) and O₂ molecules.", "Our list of phases has no other structure of this formula, so none was compared.", "In a wide-gap oxide of Ti, V, Nb, Ta, Mo or W, the gap in r²SCAN is typically 0 to 15% below the measured edge of absorption, by our tests."], "structure": {"cell": {"a": 13.823, "b": 8.046, "c": 15.489, "beta": 98.85}, "sites": [["K", "8f", 0.1467, 0.1612, 0.2384], ["K", "8f", 0.1462, 0.0778, 0.975], ["W", "8f", 0.1148, 0.3536, 0.6359], ["P", "8f", 0.037, 0.3042, 0.4229], ["P", "8f", 0.1282, 0.4159, 0.845], ["O", "8f", 0.0257, 0.1521, 0.3677], ["O", "8f", 0.0365, 0.3187, 0.856], ["O", "8f", 0.0529, 0.4144, 0.0831], ["O", "8f", 0.0719, 0.2534, 0.5193], ["O", "8f", 0.121, 0.478, 0.7488], ["O", "8f", 0.1265, 0.4125, 0.3982], ["O", "8f", 0.1475, 0.1671, 0.687], ["O", "8f", 0.2217, 0.3314, 0.8793], ["O", "8f", 0.226, 0.4255, 0.6129]], "relaxed_in": "r²SCAN", "before_relaxation": {"source": "a calculated one from the Materials Project", "space_group": "C2/c", "cell": {"a": 14.123, "b": 8.237, "c": 15.76, "beta": 98.85}, "sites": [["K", "8f", 0.146, 0.152, 0.2382], ["K", "8f", 0.1492, 0.0755, 0.9735], ["W", "8f", 0.1122, 0.3577, 0.6356], ["P", "8f", 0.037, 0.3053, 0.4224], ["P", "8f", 0.1274, 0.4186, 0.845], ["O", "8f", 0.0255, 0.1538, 0.369], ["O", "8f", 0.0372, 0.3223, 0.8565], ["O", "8f", 0.052, 0.4142, 0.0845], ["O", "8f", 0.0715, 0.2586, 0.5183], ["O", "8f", 0.1204, 0.4783, 0.7494], ["O", "8f", 0.1251, 0.411, 0.3965], ["O", "8f", 0.1432, 0.1684, 0.6849], ["O", "8f", 0.2199, 0.3365, 0.8796], ["O", "8f", 0.2249, 0.4279, 0.614]]}}, "values": {"formation_energy_eV_per_atom": -2.434, "energy_above_hull_meV_per_atom": 0, "cohesive_energy_eV_per_atom": 5.43, "band_gap_eV": 4.3, "gap_is_direct": true, "least_direct_gap_eV": 4.3, "density_g_per_cm3": 3.65, "volume_Å3_per_atom": 15.2, "magnetic_order": "none", "formation_energy_with_spin_orbit_eV_per_atom": -2.429, "band_gap_with_spin_orbit_eV": 4.22, "least_direct_gap_with_spin_orbit_eV": 4.22, "dimensions_of_bonding": 3, "is_polar": false, "nearest_neighbours_Å": {"P–O": 1.48, "W–O": 1.72, "K–O": 2.68}, "neighbours": {"K1": "9 O at 2.68 to 3.26 Å [1 more O at 3.38 Å]", "K2": "8 O (6 at 2.69 to 2.97 and 2 at 3.34 to 3.53 Å) [2 more O at 3.69 to 3.70 Å]", "W": "6 O (2 at 1.72 to 1.73 and 4 at 1.98 to 2.16 Å, the nearest two 102° apart) [WO₆ octahedron, uneven bonds, angles 79 to 102°]", "P1 and P2": "4 O at 1.48 to 1.61 Å", "O1 and O8": "1 P at 1.48 to 1.49 Å and 3 K at 2.68 to 2.85 Å", "O2 and O5": "1 P at 1.52 to 1.56 Å, 1 W at 2.00 to 2.13 Å (P–O–W 131 to 141°) and 1 K at 2.93 Å", "O3": "1 P at 1.52 Å, 1 W at 2.16 Å (P–O–W 143°) and 2 K at 3.26 and 3.53 Å", "O4": "1 P at 1.55 Å, 1 W at 1.98 Å (P–O–W 141°) and 2 K at 2.97 and 3.34 Å", "O6": "2 P at 1.61 Å (131° apart)", "O7": "1 W at 1.72 Å and 2 K at 2.76 and 3.21 Å", "O9": "1 W at 1.73 Å and 2 K at 2.69 and 2.76 Å"}, "shortest_distances_of_other_pairs_Å": {"K–P": 3.37, "K–W": 3.56, "K–K": 3.98}, "lowest_mixture_of_other_formulas": [{"formula": "KPO3", "space_group": "P2_1/c", "share_of_atoms": 0.536, "formation_energy_eV_per_atom": -2.45, "structure_is_from": "the Materials Project"}, {"formula": "KW2O5(PO4)", "space_group": "P2_12_12_1", "share_of_atoms": 0.464, "formation_energy_eV_per_atom": -2.387, "structure_is_by_analogy": true}], "energy_above_that_mixture_meV_per_atom": -13}, "measured": ["Measured: volume 15.08 Å³/atom (diffraction)."], "notes_on_the_results": {"notes": ["Through its 6 O, W shares corners with 4 P. Through its 4 O, each P shares corners with 2 W and 1 P (P–O–P 131°). That count leaves out K.", "The relaxed crystal is itself among the listed phases, one from the Materials Project, and the Materials Project or the COD lists a sample in its space group.", "No moments survive from a start with parallel spins.", "The band gap is direct, at a point near k = (0.37, 0.09, 0.38). The conduction bands are as low at the zone-boundary point k = (1, 0, 0), to within 0.01 eV. Here k is in the reciprocal axes of the conventional cell."]}, "run_times": {"relaxation_and_ground_state": ["The learned potential PET-MAD, first guess at the structure, which DFT may not use (56 atoms): 16 s on 4 vCPUs (Intel Xeon).", "r²SCAN single point, 2 runs (56 atoms): 15 s (15 k-points, spin-polarised) and 21 s (50 k-points) on 16 vCPUs (AMD EPYC).", "r²SCAN single point (56 atoms, 9 k-points): 20 s on 4 vCPUs (AMD EPYC).", "r²SCAN relaxation (56 atoms, 15 k-points, 7 steps): 25 s on 16 vCPUs (AMD EPYC).", "r²SCAN single point with band energies, 2 runs (56 atoms, 15 k-points): 34 s (bands at 45 k-points) and 40 s (bands at 51 k-points) on 16 vCPUs (AMD EPYC).", "r²SCAN+SOC single point with band energies (56 atoms, 9 k-points, bands at 12 k-points): 50 s on 16 vCPUs (AMD EPYC).", "Together these used 52 vCPU-minutes."]}}